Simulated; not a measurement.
{"formula": "Ag2SiF6", "space_group": "C2/m", "property": "Seebeck coefficient against doping and temperature", "of": {"carriers": "holes"}, "method": {"name": "Boltzmann equation at a constant relaxation time, on r²SCAN's bands with spin–orbit coupling", "program": "The DFT code and BoltzTraP2 26.3.1", "known_error": "In our only tests with gaps over 1 eV in r²SCAN, on three oxides and TiCoSb, whose gaps reach 2.2 eV, it fell short of all 14 measured coefficients, typically by a third."}, "notes": ["BoltzTraP2 interpolated the bands from 179 k-points that symmetry leaves distinct, and misses further points near the edges by about 1 meV.", "Each mass is that of one parabolic band with as many holes and the same conductivity or Seebeck coefficient.", "The values without an axis are for grains of all orientations side by side. In so low a symmetry the axes are the conductivity's principal ones, which are found anew at each doping and temperature.", "While one sign of carrier conducts, the coefficient depends on how the relaxation time changes with energy, and not on its length. The second set of values has scattering in proportion to the density of states, which in doped crystals missed measurements by more, nearly always falling short, and sometimes had the wrong sign.", "Doping only moves the Fermi level in the static crystal's bands, which is crude at 10²¹ per cm³. Phonon drag and polarons are left out, and whether the crystal can be so doped or so heated isn't calculated.", "The remaining notes are on the crystal's structure and ground state.", "r²SCAN puts Cu's and Ag's filled d levels too high, so such a compound's gap is typically 1 to 2 eV too narrow, and can close."], "caution": "Some of these results are doubtful; see the notes after them.", "structure": {"cell": {"a": 9.437, "b": 5.348, "c": 5.894, "beta": 128.36}, "sites": [["Ag", "4i", 0.222, 0, 0.7162], ["Si", "2a", 0, 0, 0], ["F", "4i", 0.219, 0, 0.3042], ["F", "8j", 0.048, 0.2238, 0.8531]], "relaxed_in": "r²SCAN", "starting_structure": "a calculated one from the Alexandria database"}, "values": {"net_doping_per_cm3": [1e+18, 1e+19, 1e+20, 1e+21], "seebeck_coefficient_microvolt_per_K": {"300 K": [837, 639, 441, 250], "600 K": [915, 717, 518, 321], "900 K": [948, 750, 552, 353]}, "seebeck_coefficient_with_scattering_by_density_of_states_microvolt_per_K": {"300 K": [742, 543, 346, 161], "600 K": [858, 660, 462, 267], "900 K": [915, 717, 519, 322]}, "seebeck_coefficient_by_axis_microvolt_per_K": {"best conducting": {"300 K": [836, 637, 440, 246], "600 K": [910, 711, 513, 315], "900 K": [945, 747, 548, 350]}, "second": {"300 K": [859, 661, 464, 273], "600 K": [934, 736, 538, 340], "900 K": [960, 761, 563, 364]}, "third": {"300 K": [804, 606, 408, 219], "600 K": [890, 692, 494, 297], "900 K": [930, 732, 533, 335]}}, "conductivity_over_relaxation_time_1e18_per_ohm_m_s": {"300 K": [0.0015, 0.015, 0.14, 1.3], "600 K": [0.00083, 0.0083, 0.083, 0.81], "900 K": [0.0006, 0.006, 0.06, 0.58]}, "conductivity_over_relaxation_time_by_axis_1e18_per_ohm_m_s": {"best conducting": {"300 K": [0.0025, 0.025, 0.25, 2.4], "600 K": [0.0014, 0.014, 0.14, 1.3], "900 K": [0.00098, 0.0098, 0.098, 0.96]}, "second": {"300 K": [0.0012, 0.012, 0.12, 1.1], "600 K": [0.0008, 0.008, 0.08, 0.78], "900 K": [0.00061, 0.0061, 0.061, 0.61]}, "third": {"300 K": [0.00068, 0.0067, 0.066, 0.58], "600 K": [0.00031, 0.0031, 0.031, 0.29], "900 K": [0.0002, 0.002, 0.02, 0.19]}}, "fermi_level_below_the_valence_band_top_eV": {"300 K": [-0.19, -0.13, -0.07, -0.01], "600 K": [-0.45, -0.33, -0.21, -0.09], "900 K": [-0.72, -0.55, -0.37, -0.19]}, "conductivity_mass_in_electron_masses": {"300 K": [19, 19, 20, 21], "600 K": [34, 34, 34, 35], "900 K": [47, 47, 47, 48]}, "seebeck_mass_in_electron_masses": {"300 K": [14, 14, 14, 15], "600 K": [13, 13, 13, 13], "900 K": [11, 11, 11, 11]}, "highest_power_factor_over_relaxation_time_1e10_W_per_m_K2_s": {"300 K": 8.4, "600 K": 8.3, "900 K": 7.3}, "doping_at_that_power_factor_per_cm3": {"300 K": 1e+21, "600 K": 1e+21, "900 K": 1e+21}, "seebeck_coefficient_at_that_power_factor_microvolt_per_K": {"300 K": 250, "600 K": 321, "900 K": 353}, "gap_of_these_bands_eV": 2.87}, "ground_state": {"method": "r²SCAN", "program": "dft", "energy_above_hull_meV_per_atom": 0, "magnetic_order": "none"}, "notes_on_the_results": {"notes": ["The holes are so heavy that they may hop rather than move in bands, which the calculation assumes.", "The bands have a gap of 2.87 eV, against a gap of 3.00 eV without spin–orbit coupling.", "Within 0.3 eV of their top, the valence bands have maxima at the zone-boundary point k = (1, 0, 0) (one valley), at the zone-boundary point k = (0.5, 0.5, 0) (2 valleys, 0.08 eV lower), at the zone-boundary point k = (1, 0, 0) (one valley, 0.15 eV lower), at the zone-boundary point k = (1, 0, 0) (one valley, 0.20 eV lower) and further off at other points. Here k is in the reciprocal axes of the conventional cell. Valleys with a barrier of under 15 meV between them count as one.", "The highest power factor is sought among the dopings of 10¹⁷ to 10²¹ per cm³ that give the coefficient the carriers' own sign, and leave the Fermi level within 0.5 eV of the gap. At 300, 600 and 900 K it is still rising at one of those limits.", "The remaining notes are on the crystal's structure and ground state.", "The crystal's relaxation began in space group P2_1/c with 18 atoms in the primitive cell, and ended within 0.03 Å of the higher symmetry of space group C2/m."]}, "run_times": {"this_property": ["r²SCAN+SOC single point with band energies, 3 runs (9 atoms, 75 k-points): from 5 s (bands at 42 k-points) to 19 s (bands at 82 k-points) on 16 vCPUs, summing to 37 s.", "BoltzTraP2, band interpolation and Boltzmann transport (9 atoms, 11 bands, 179 irreducible k-points): 10 s on 4 vCPUs (AMD EPYC).", "BoltzTraP2, band interpolation and search for valleys (9 atoms, 11 bands, 179 irreducible k-points): 4 s on 4 vCPUs (AMD EPYC).", "Together these used 11 vCPU-minutes."]}}